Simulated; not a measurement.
{"formula": "Ba3ThSe5S2", "space_group": "Imm2", "property": "point defect", "of": {"defect": "O on S's site"}, "method": {"name": "HSE06 supercell at one k-point, with the atoms held where r²SCAN+rVV10 left them after a search in PBEsol, and corrected for its size", "program": "VASP 6.6.1, with our DFT code for the band gap and the permittivities, and pydefect 0.10.1 for the correction", "known_error": "This sort of defect wasn't checked systematically, but donors' levels deeper than 0.1 eV were 0.3 eV from measured ones on average, and anion vacancies' 0.5 eV; it binds localised holes less deeply than our study in r²SCAN, by up to 2 eV in the widest gaps."}, "notes": ["Charges from +2 to −4 were calculated, in a supercell of 55 atoms whose images lie 11.7 Å apart. There, at one mean-value k-point, away from Γ, VASP relaxed 24 defect structures with PBEsol, and then, with r²SCAN+rVV10, the best at each charge that the defect held. A relaxation stops, often at its first step in the second functional, once it is predicted to gain under 4 meV more in the first or 8 meV in the second, and that gain is counted. One that runs out of steps may have up to 50 meV left. The size correction (after Kumagai and Oba) uses a static permittivity of 10.3 to 13.3 by axis.", "An electron that might trap itself beside it wasn't sought. Only the nearest neighbours are listed, so longer bonds may be left out.", "The remaining notes are on the crystal's structure and ground state.", "The gap in r²SCAN+rVV10 is typically 20 to 30% too narrow, by our tests."], "caution": "Some of these results are doubtful; see the notes after them.", "structure": {"cell": {"a": 5.818, "b": 12.45, "c": 9.342}, "sites": [["Ba", "2a", 0, 0, 0], ["Ba", "4d", 0, 0.2625, 0.2986], ["Th", "2b", 0, 0.5, 0.92], ["Se", "2a", 0, 0, 0.3603], ["Se", "4d", 0, 0.2652, 0.9537], ["Se", "4d", 0, 0.4046, 0.6177], ["S", "4c", 0.3196, 0, 0.7088]], "relaxed_in": "r²SCAN+rVV10", "starting_structure": "a calculated one, made by putting other elements into a structure from the Materials Project or the Crystallography Open Database and relaxing it with the learned potential PET-OMat"}, "values": {"host_band_gap_eV": 2.48, "stable_charges": null, "transition_levels": [{"charges": "0/-2", "above_valence_band_eV": null, "below_conduction_band_eV": null}, {"charges": "-2/-4", "above_valence_band_eV": null, "below_conduction_band_eV": null}]}, "ground_state": {"method": "r²SCAN+rVV10", "program": "our DFT code", "energy_above_hull_meV_per_atom": 33, "magnetic_order": "none"}, "notes_on_the_results": {"notes": ["VASP then ran HSE06 on six of the defect's structures and on the perfect cell, with the atoms held. Those are the states that were stable in r²SCAN or might become so, and the hybrid hasn't tested any other charge. The valence-band top is the perfect cell's highest level, moved by r²SCAN's step from its k-point to the true top, and the gap of 2.5 eV is HSE06's by our DFT code. These values leave out spin–orbit coupling, which narrows the ground state's gap by 0.05 eV.", "The study in r²SCAN has these doubts. At a charge of −2, but for the move of the conduction-band bottom to HSE06's, electrons are bound hardly more deeply than in the perfect crystal, if at all, and may lie on the host. So that charge isn't counted. At a charge of −4, but for the move of the conduction-band bottom to HSE06's, electrons are bound hardly more deeply than in the perfect crystal, if at all, and may lie on the host. So that charge isn't counted. Whether a charge more negative than 0 is stable isn't known, since that turns on an energy that this method can't give. The hybrid ran only on its structures, so a level beside a charge of −2 and −4 isn't settled here either.", "As the Fermi level rises through the gap, the defect's charge seems to go from 0 to −2, then −4. (0/−2) isn't settled: at a charge of −1, its hole might trap itself in so polar a crystal, and no distortion that would trap it was calculated. Whatever that state's energy, the charges 0 and −2 cross 1.38 eV above the valence-band top and 1.10 eV below the conduction-band bottom. The charge of 0 may not be stable at all, since the state at a charge of −1 may lie lower. (−2/−4) isn't settled, and came out 2.04 eV above the valence-band top and 0.44 eV below the conduction-band bottom. It takes more than one electron at once, but there the charge −3 lies 0.09 eV higher, so near that a negative U isn't shown. No positive state was found to be stable in the gap (though the crossing (+1/0) lies only 0.06 eV inside the valence band).", "Counting from the valence-band top, the study from r²SCAN+rVV10's energies, in the same gap, has (+1/0) at 0.16 eV; (0/−2) unsettled at 1.19 eV; (−2/−4) at 1.89 eV. That study's energy at a charge of +1 isn't plain r²SCAN's, whose self-interaction tends to spread a carrier. The trapped hole's energy is taken from its orbital, as calculated in the same structure without that carrier. Not all of that study's levels are settled.", "At a charge of 0, it has 1 S at 1.72 Å, where S had 1 S at 2.10 Å, and lies 0.5 Å off the site. At a charge of −2, it has 1 Th at 2.06 Å, where S had 1 S at 2.10 Å (of which 1 S is now 2.71 Å away), and lies 0.4 Å off the site, and 2 S atoms have moved 0.7 to 0.9 Å off their sites. At a charge of −4, it has 1 Th at 2.05 Å, where S had 1 S at 2.10 Å (of which 1 S is now 2.76 Å away), and lies 0.3 Å off the site, and 2 S atoms have moved 0.7 to 0.9 Å off their sites.", "At a charge of −4, HSE06 leaves a force of 0.8 eV/Å, net of any in the perfect cell, on an atom, so that state might gain up to some tenths of an eV by relaxing.", "HSE06 often makes so wide a gap too narrow, by a few tenths of an eV or, in the widest, by over 2 eV, so levels may lie further from one edge or both than is given, and one just inside the true gap may be missed."]}, "run_times": {"this_property": ["Our DFT code, r²SCAN single point, 2 runs (11 atoms): 14 s (32 k-points) and 29 s (135 k-points) on 4 vCPUs (Intel Xeon).", "Our DFT code, r²SCAN single point with band energies, 4 runs (11 atoms): from 14 s (32 k-points, bands at 17 k-points) to 38 s (32 k-points, bands at 57 k-points) on 4 vCPUs, summing to 93 s.", "Our DFT code, HSE06 single point with band energies (11 atoms, 32 k-points, bands at 2 k-points): 1.9 min on 16 vCPUs (Intel Xeon).", "Our DFT code, r²SCAN DFPT Γ-point phonons, permittivity and Born charges with their ground state (11 atoms, 45 k-points, further k-points of its own for the field's response): 35 s on 16 vCPUs (AMD EPYC).", "pydefect, finite-size charge corrections, 39 runs: 1 to 3 s each on 4 vCPUs, summing to 79 s.", "Its runs, timed or not, include those on the perfect crystal, and the semilocal search for the defect's structures."]}}